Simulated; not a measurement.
{"formula": "Na2Mn(SO4)2·4H2O", "space_group": "P2_1/c", "property": "lattice thermal conductivity", "of": {"temperature_K": 300}, "method": {"name": "the phonons' Boltzmann equation with three-phonon, four-phonon and isotope scattering but none by spins, and wave-like tunnelling between branches, on forces from r²SCAN+U", "program": "The DFT code, phono3py 4.13 and FourPhonon 1.3, with our own scripts for the force constants", "known_error": "In our tests near 300 K, some in PBEsol, crystals that were too anharmonic for this method or had imaginary modes came out at 0.3 to 4 times the measured value."}, "notes": ["The forces are those of the ferromagnetic state that was calculated, at 0 K. Heat that the spins carry is left out, and so is their scattering of phonons. That scattering would lower the lattice's part, above all where the spins are disordered. In our test at 300 K, MnF₂, MnO and MnTe, and NiO and Fe₂O₃ with a U, came out at 0.7 to 1.4 times their measured conductivities, but Cr₂O₃ at 3.4 times.", "An element's sites are numbered in the order in which the structure lists them.", "Wavevectors q are in the reciprocal axes of the conventional cell.", "The remaining notes are on the crystal's structure and ground state.", "In our tests on oxides of divalent Mn or Ni, the gap in r²SCAN with a U was mostly too narrow, by up to 1.8 eV.", "r²SCAN+U can choose the wrong magnetic order, or give one to a crystal that really has none."], "caution": "Some of these results are doubtful; see the notes after them.", "values": {"conductivity_W_per_m_K": null}, "structure": {"cell": {"a": 5.479, "b": 8.338, "c": 11.187, "beta": 99.38}, "sites": [["Na", "4e", 0.1213, 0.0752, 0.3652], ["Mn", "2a", 0, 0, 0], ["H", "4e", 0.2439, 0.7173, 0.0142], ["H", "4e", 0.2212, 0.6426, 0.3363], ["H", "4e", 0.2375, 0.0448, 0.8112], ["H", "4e", 0.3366, 0.7066, 0.6386], ["S", "4e", 0.3806, 0.2089, 0.6364], ["O", "4e", 0.1261, 0.5421, 0.3281], ["O", "4e", 0.1862, 0.7216, 0.5789], ["O", "4e", 0.2148, 0.0833, 0.5785], ["O", "4e", 0.3259, 0.1353, 0.0743], ["O", "4e", 0.3556, 0.2242, 0.767], ["O", "4e", 0.3559, 0.6682, 0.8691]], "relaxed_in": "r²SCAN+U (U = 1.7 eV on Mn)", "starting_structure": "a measured one from the Crystallography Open Database"}, "ground_state": {"method": "r²SCAN+U", "program": "dft", "energy_above_hull_meV_per_atom": 0, "magnetic_order": "ferromagnetic", "kind_of_order_is_decided_in_this_method": false}, "notes_on_the_results": {"notes": ["The conductivity isn't settled, since the calculation gives its phonons a mean width of 9.9% of their frequencies, which is too wide for the method, whose limit is 8%. That width may be the method's error, since the crystal has stiff bonds, with phonons up to 3528 cm⁻¹, and where such bonds swing, as in a molecular ion, this method can overstate four-phonon scattering. Without four-phonon scattering, whose calculated rates are unsure once they are so high, the mean width would be 4.0%. The fitted force constants give no imaginary phonon.", "The solution itself came to 1.20 W/(m K), as a mean over directions. That and the figures below may be far off, and count as no values. In our tests, crystals that were too anharmonic mostly came out at 0.4 to 0.9 times their measured conductivities, but CuI at 4 times. The force constants were fitted to the forces in 70 randomly displaced supercells, with Born charges found by perturbation theory with PBEsol+U, on the crystal as relaxed in that, with a U of 3.9 eV on Mn.", "By direction, the solution came to 1.18 W/(m K) along a, 1.22 along b and 1.18 along c, and its principal values are 1.14, 1.22 and 1.24. The lowest lies 38° from a.", "The heat capacity is 2.32 MJ/(m³ K). In displacements as large as classical thermal motion's, the cubic forces are 16% of the harmonic ones. The strongest bonds set that figure, which says little of a loosely held atom. Over all the modes, most of which carry little heat, the phonons' widths are on average 9.9% of their frequencies, and would be 4.0% without four-phonon scattering. Four-phonon collisions make 23% of the scattering of those that carry the heat.", "Half of the heat is carried by phonons below 42 cm⁻¹, and nine tenths below 107, in a spectrum that reaches 3528 and whose widest gap runs from 1682 to 3326. Half is carried by free paths of over 8.7 nm, in modes that hold 0.56% of the heat capacity. Half is carried by phonons that are faster than 2.5 km/s, and half by those that live longer than 3.3 ps. These medians follow whichever modes still carry the heat, so more scattering can raise them.", "By frequency, 43% of the heat is carried below 40 cm⁻¹, and from there, in steps of 20 cm⁻¹, the shares are 30, 13, 2, 3, 2, 1 and 1%, with 4% above 180. By branch, counted from the lowest at each wavevector, the first 6 carry 37, 25, 14, 5, 5 and 0%, and the other 144 together 14%.", "These are the 8 modes with the largest shares of the heat on this mesh of 105 wavevectors, each with its number of equivalent wavevectors, its frequency, speed and lifetime, and their joint share: branch 1 at q = (0, 1/5, 0), ×2, 23 cm⁻¹, 2.8 km/s, 14 ps, 4.7%; branch 1 at q = (1/7, 1/5, 0), ×4, 28 cm⁻¹, 2.4 km/s, 9.8 ps, 4.4%; branch 3 at q = (1/7, 0, 0), ×2, 42 cm⁻¹, 4.4 km/s, 4.8 ps, 4.3%; branch 1 at q = (0, 0, 1/3), ×2, 27 cm⁻¹, 2.5 km/s, 11 ps, 4.0%; branch 3 at q = (0, 1/5, 0), ×2, 37 cm⁻¹, 4.4 km/s, 4.6 ps, 3.7%; branch 2 at q = (1/7, 1/5, 0), ×4, 34 cm⁻¹, 2.7 km/s, 5.3 ps, 3.0%; branch 1 at q = (0, 1/5, 1/3), ×4, 36 cm⁻¹, 2.8 km/s, 4.5 ps, 3.0%; branch 2 at q = (0, 0, 1/3), ×2, 29 cm⁻¹, 2.8 km/s, 6.3 ps, 3.0%. The modes nearest Γ also stand for the longer waves that the mesh misses, so their shares, and those of the lowest frequencies, depend on the mesh. The four-phonon rates are sampled at random, so the lifetime and share of a mode that is scattered mostly that way can be far off.", "It would be 21% higher without four-phonon scattering, the same with one isotope of each element, and the same by relaxation times. Tunnelling between modes gives 51% of it, or 0.61 W/(m K), which is left out of the shares of the heat above. Our own correction for the longest sound waves, which phono3py's mesh samples poorly, gives 11% of the conductivity. In grains of 100 nm, whose walls scatter every phonon, it is 1.13 W/(m K), or 94% as much. That includes 0.61 W/(m K) of tunnelling, which was calculated again with the walls' scattering added to the modes' widths. Of the heat in those grains, tunnelling aside, half is carried below 49 cm⁻¹ and nine tenths below 116, and the lowest three branches carry 73%. With tunnelling, the conductivity within such a grain is 1.11 W/(m K) along a, 1.14 along b and 1.12 along c. Tunnelling isn't calculated again for the mean values without four-phonon scattering and with one isotope of each element, but is held at 0.61 W/(m K).", "By the fitted force constants, the lowest optical mode at Γ is 59 cm⁻¹, with 63% of its kinetic energy on O (26% on O4 and 19% on O3) and 18% on Mn; and the lowest mode of the waves that double the cell, at q = (0, 0, 1/2), is 39 cm⁻¹, moving the atoms mostly along b, with 54% of its kinetic energy on O (13% on O4 and 12% on O3), 17% on S, 15% on Mn and 12% on Na. Under 40 cm⁻¹ the fit can be off by tens of cm⁻¹, and can hide a weak instability. A mode can be low because its atoms are heavy, so these shares needn't show which atom is held most loosely.", "At 300 K its phonons are strongly damped. Heat then also shifts their frequencies, which is left out, and can change the value by a third or more. The widths and the four-phonon share may be too high, and the conductivity too low, since the crystal has stiff bonds, with phonons up to 3528 cm⁻¹, and where such bonds swing, as in a molecular ion, this method can overstate four-phonon scattering. Hydrogen's zero-point motion is large, and its effect on the force constants is left out. In our test, r²SCAN gave LiH 1.5 times its measured conductivity, and NaH 3 times a pressed pellet's.", "A separate calculation of its harmonic spectrum, by frozen waves, found no imaginary mode at its own wavevectors.", "The remaining notes are on the crystal's structure and ground state.", "The magnetic order is undecided, since the lowest states are too close to rank with confidence.", "The gap depends on the order: in r²SCAN+U and on the same k-points, another state, with opposed spins and no net moment, has a gap that is 0.11 eV wider."]}, "run_times": {"this_property": ["Drawing of randomly displaced supercells: 7 s on 4 vCPUs (AMD EPYC).", "r²SCAN+U single point, 74 runs (spin-polarised): from 27 s (250 atoms, 1 k-point) to 2.3 min (250 atoms, 4 k-points) on 16 vCPUs (Intel Xeon), summing to 77 min.", "PBEsol+U single point, 2 runs (50 atoms, spin-polarised): 14 s (24 k-points) and 41 s (84 k-points) on 16 vCPUs (Intel Xeon).", "PBEsol+U relaxation (50 atoms, 24 k-points, spin-polarised, 8 steps): 60 s on 16 vCPUs (Intel Xeon).", "PBEsol+U single point with band energies, 2 runs (50 atoms, 84 k-points, spin-polarised): 40 s (bands at 5 k-points) and 81 s (bands at 74 k-points) on 16 vCPUs (Intel Xeon).", "PBEsol+U DFPT permittivity and Born charges with their ground state (50 atoms, 16 k-points, further k-points of its own for the field's response, spin-polarised): 96 s on 16 vCPUs (Intel Xeon).", "phono3py and FourPhonon, phonon Boltzmann transport with three-phonon scattering and randomly sampled four-phonon processes, after a fit of force constants to given forces (50 atoms, 105 three-phonon q-points): 21 min on 16 vCPUs (AMD EPYC).", "Together these used 27 vCPU-hours."]}}